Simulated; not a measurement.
{"material": "amorphous Y₂Zn₂O₅ on GaN", "family": "amorphous insulators on GaN and silicon carbide", "design": {"channel": "GaN", "host": "Zn", "guest": "Y", "share": 0.5, "nitrogen": 0}, "what": "one cell of amorphous Y₂Zn₂O₅", "formula": "Y26Zn26O65", "method": "Quenched from the melt with the learned potential PET-MAD, which also gave the vibrations, and relaxed with its cell in r²SCAN (our DFT code). The gap with vibrations is from one snapshot, so its difference from the gap at rest is noisy. A gap is at Γ. It passes over one filled level for every 20 anions, and up to as many empty ones that are spread over fewer than ten atoms. The optical permittivity is from r²SCAN in VASP.", "check_against_measurements": {"summary": "Barriers for holes were compared with 18 photoemission values from three groups, mostly of simple oxides on GaN. A change of insulator within one group's values was 0.63 eV off, against 1.03 eV for predicting no change, but among the metal oxides alone it was hardly better than predicting no change. Barriers for electrons failed the same check (1.6 eV off, no better than no change), and oxynitrides, the interface's own dipole and the other properties are unchecked.", "properties": {"barrier for holes": {"bar": "missed, with an error in a change of 0.63 eV, where 0.5 was allowed and predicting no change gives 1.03", "least_change_taken_as_resolved": "0.65 eV"}}, "failed": {"barrier for electrons": "an error in a change of 1.63 eV, against a bar of 0.50 and 1.60 for predicting no change"}}, "known_limit": "Against 12 measured cases on GaN and SiC, ten of this method's conduction edges were within about 0.8 eV, as often high as low. MgO's was about 3 eV too low, and that of an oxide of Al and Ti 1.5 eV too high. So a change in the barrier for electrons between insulators was no better than predicting none.", "caveats": ["By our own rule, a cell is partly crystallised if its cations' strongest Bragg peak is over half a perfect crystal's. Glassy ones have 0.15 to 0.4 of it, and some lie between.", "The hybrid's gaps of these glasses can miss those of real films by about 2 eV either way. Silica's is 9.9 eV against a measured 8.9 (Afanas'ev and Stesmans, 2000), and MgO's barriers on GaN are 2.3 eV for holes and 0.1 for electrons, against a measured 1.2 and 2.8 (Supardan and colleagues, 2019)."], "quench_ps": 14.4, "partly_crystallised": false, "density_g_cm3": 5.169, "optical_permittivity_zz": 3.867, "gap_ev": {"r2scan": 2.818, "hse06": 3.936, "dielectric_dependent_pbe0": 4.748, "dielectric_dependent_pbe0_with_vibrations": 4.525}, "cations": {"Y": {"anions_around": 6.192, "median_bond_angstrom": 2.295}, "Zn": {"anions_around": 3.962, "median_bond_angstrom": 1.981}}, "largest_force_left_ev_angstrom": 0.041, "structure_from_learned_potential": {"lattice_angstrom": [[11.765, 0.0, 0.0], [0.0, 11.765, 0.0], [0.0, 0.0, 11.765]], "sites_fractional": [["O", 0.5364, 0.1313, 0.8625], ["Y", 0.9057, 0.6469, 0.2612], ["O", 0.2533, 0.2806, 0.7749], ["O", 0.8055, 0.4861, 0.2638], ["Y", 0.5799, 0.9686, 0.9561], ["O", 0.1469, 0.0959, 0.5922], ["Y", 0.8369, 0.2934, 0.6348], ["Zn", 0.7078, 0.703, 0.52], ["O", 0.5548, 0.8116, 0.0926], ["Y", 0.8382, 0.0042, 0.6226], ["Zn", 0.2188, 0.6084, 0.6704], ["O", 0.8439, 0.7007, 0.4361], ["O", 0.5632, 0.5409, 0.9614], ["Zn", 0.3844, 0.8155, 0.102], ["O", 0.026, 0.3562, 0.6425], ["O", 0.3701, 0.209, 0.2478], ["O", 0.3752, 0.9657, 0.9313], ["O", 0.0006, 0.6386, 0.9059], ["Zn", 0.6577, 0.1495, 0.7594], ["Y", 0.3572, 0.3695, 0.6599], ["O", 0.1779, 0.8482, 0.4787], ["O", 0.7639, 0.659, 0.112], ["O", 0.885, 0.8257, 0.2307], ["O", 0.9323, 0.9215, 0.4827], ["O", 0.6426, 0.3199, 0.0141], ["Y", 0.6468, 0.4485, 0.3746], ["Zn", 0.6141, 0.9961, 0.2505], ["Zn", 0.1478, 0.5378, 0.2919], ["Y", 0.1843, 0.9693, 0.9934], ["Y", 0.2198, 0.3212, 0.9561], ["O", 0.252, 0.2954, 0.483], ["Zn", 0.0424, 0.0553, 0.4643], ["O", 0.2816, 0.4495, 0.2794], ["Y", 0.9843, 0.4025, 0.1074], ["Zn", 0.506, 0.2207, 0.3261], ["O", 0.6999, 0.8702, 0.5796], ["O", 0.7823, 0.0553, 0.2523], ["Y", 0.5295, 0.9721, 0.536], ["O", 0.7407, 0.6586, 0.873], ["Zn", 0.8642, 0.3287, 0.9039], ["O", 0.6497, 0.6403, 0.6647], ["O", 0.8936, 0.2602, 0.2085], ["O", 0.7163, 0.9954, 0.8034], ["Zn", 0.5946, 0.7009, 0.9723], ["O", 0.4656, 0.7988, 0.4877], ["Zn", 0.0306, 0.7711, 0.802], ["O", 0.1661, 0.8108, 0.8953], ["Y", 0.8792, 0.019, 0.9009], ["O", 0.4245, 0.1917, 0.6347], ["Y", 0.0181, 0.4985, 0.7772], ["Y", 0.1759, 0.6293, 0.9845], ["O", 0.3549, 0.6991, 0.9781], ["O", 0.5814, 0.0852, 0.3889], ["O", 0.0385, 0.368, 0.9175], ["O", 0.4639, 0.4985, 0.7486], ["Zn", 0.4046, 0.5419, 0.9038], ["Y", 0.3594, 0.1065, 0.8011], ["O", 0.5531, 0.8111, 0.8481], ["O", 0.6558, 0.3144, 0.7078], ["O", 0.0646, 0.5653, 0.1401], ["O", 0.3175, 0.5213, 0.5531], ["O", 0.0603, 0.643, 0.3679], ["Y", 0.7548, 0.1662, 0.3972], ["Zn", 0.7241, 0.8155, 0.1425], ["O", 0.6524, 0.2856, 0.2691], ["O", 0.2072, 0.5308, 0.8213], ["O", 0.3955, 0.9543, 0.6861], ["Zn", 0.8889, 0.9675, 0.1616], ["Zn", 0.8953, 0.3683, 0.3414], ["O", 0.0578, 0.383, 0.3489], ["Y", 0.0253, 0.7525, 0.5058], ["Y", 0.6747, 0.4843, 0.1036], ["Y", 0.0872, 0.1891, 0.7301], ["O", 0.3633, 0.0119, 0.449], ["O", 0.1238, 0.2662, 0.1146], ["O", 0.5882, 0.6092, 0.4432], ["Zn", 0.5678, 0.2523, 0.5788], ["O", 0.9088, 0.875, 0.7656], ["O", 0.7614, 0.9484, 0.0332], ["Y", 0.658, 0.4999, 0.7935], ["Zn", 0.9959, 0.1616, 0.1123], ["Y", 0.1982, 0.2485, 0.2887], ["Zn", 0.3523, 0.4225, 0.4212], ["O", 0.36, 0.2056, 0.9895], ["O", 0.0084, 0.0074, 0.0579], ["O", 0.8642, 0.1887, 0.9871], ["Zn", 0.39, 0.1029, 0.1228], ["O", 0.1643, 0.0977, 0.8702], ["O", 0.658, 0.8486, 0.3077], ["O", 0.2949, 0.9677, 0.1436], ["O", 0.837, 0.4552, 0.0134], ["O", 0.9054, 0.1506, 0.5094], ["O", 0.5026, 0.3531, 0.4609], ["O", 0.5605, 0.0783, 0.1165], ["Y", 0.4709, 0.6361, 0.5929], ["Y", 0.3649, 0.8158, 0.8268], ["Y", 0.5158, 0.7247, 0.3115], ["Zn", 0.858, 0.6236, 0.9791], ["O", 0.5331, 0.5327, 0.2278], ["O", 0.308, 0.4732, 0.0263], ["O", 0.8405, 0.427, 0.7728], ["O", 0.1317, 0.0797, 0.3288], ["O", 0.059, 0.6592, 0.6674], ["O", 0.6842, 0.1234, 0.5856], ["O", 0.7825, 0.3497, 0.4652], ["Y", 0.7163, 0.7985, 0.7586], ["Y", 0.2551, 0.9282, 0.3291], ["O", 0.3273, 0.7265, 0.6719], ["Zn", 0.0983, 0.3545, 0.503], ["Y", 0.7283, 0.1902, 0.1205], ["Zn", 0.3113, 0.8636, 0.5678], ["Zn", 0.2949, 0.1339, 0.5304], ["Zn", 0.5103, 0.2508, 0.9772], ["Zn", 0.8129, 0.8644, 0.3799], ["Zn", 0.3913, 0.4906, 0.164], ["O", 0.3489, 0.7698, 0.2555], ["O", 0.9017, 0.1438, 0.7485]]}, "structure_after_r2scan": {"lattice_angstrom": [[11.554, 0.021, -0.016], [0.021, 11.735, -0.079], [-0.016, -0.079, 11.969]], "sites_fractional": [["O", 0.5325, 0.1438, 0.873], ["Y", 0.9125, 0.6477, 0.2585], ["O", 0.2598, 0.2849, 0.7774], ["O", 0.8027, 0.483, 0.2562], ["Y", 0.5762, 0.9708, 0.9511], ["O", 0.1527, 0.0917, 0.5878], ["Y", 0.8387, 0.2954, 0.6306], ["Zn", 0.7115, 0.7073, 0.5206], ["O", 0.5481, 0.8144, 0.0754], ["Y", 0.8373, 0.0072, 0.6259], ["Zn", 0.2188, 0.6102, 0.6642], ["O", 0.8441, 0.7037, 0.4291], ["O", 0.5531, 0.5379, 0.9526], ["Zn", 0.3801, 0.8122, 0.1048], ["O", 0.0334, 0.3591, 0.6416], ["O", 0.375, 0.1896, 0.2614], ["O", 0.3727, 0.9694, 0.926], ["O", 0.0022, 0.6382, 0.9032], ["Zn", 0.6796, 0.1715, 0.805], ["Y", 0.3608, 0.368, 0.6547], ["O", 0.1716, 0.857, 0.4709], ["O", 0.7821, 0.6636, 0.114], ["O", 0.9307, 0.8291, 0.238], ["O", 0.9273, 0.926, 0.4817], ["O", 0.6067, 0.3307, 0.0688], ["Y", 0.6461, 0.4419, 0.3709], ["Zn", 0.6215, 0.9896, 0.2495], ["Zn", 0.1508, 0.532, 0.2892], ["Y", 0.1822, 0.9818, 0.9928], ["Y", 0.2137, 0.3093, 0.96], ["O", 0.2545, 0.2961, 0.4816], ["Zn", 0.0454, 0.0529, 0.4626], ["O", 0.2919, 0.4459, 0.2788], ["Y", 0.9788, 0.3945, 0.1044], ["Zn", 0.5078, 0.2042, 0.3479], ["O", 0.6994, 0.8712, 0.5872], ["O", 0.7891, 0.049, 0.2466], ["Y", 0.5323, 0.9736, 0.5451], ["O", 0.733, 0.6615, 0.8781], ["Zn", 0.8596, 0.3306, 0.894], ["O", 0.6574, 0.6433, 0.6638], ["O", 0.8933, 0.2561, 0.2065], ["O", 0.7119, 0.0005, 0.8027], ["Zn", 0.5628, 0.7007, 0.9551], ["O", 0.472, 0.8005, 0.4902], ["Zn", 0.0301, 0.7728, 0.8015], ["O", 0.1609, 0.8185, 0.9002], ["Y", 0.8793, 0.0273, 0.9], ["O", 0.4279, 0.1881, 0.6343], ["Y", 0.0229, 0.4988, 0.7749], ["Y", 0.1747, 0.63, 0.9869], ["O", 0.3538, 0.7012, 0.976], ["O", 0.5907, 0.0641, 0.3924], ["O", 0.0335, 0.3645, 0.9165], ["O", 0.4665, 0.4999, 0.7391], ["Zn", 0.3916, 0.531, 0.8911], ["Y", 0.3608, 0.109, 0.7995], ["O", 0.5444, 0.8142, 0.8368], ["O", 0.6605, 0.3135, 0.7192], ["O", 0.0656, 0.5579, 0.1397], ["O", 0.3184, 0.5217, 0.5527], ["O", 0.066, 0.636, 0.3722], ["Y", 0.7649, 0.1575, 0.3983], ["Zn", 0.7111, 0.8088, 0.1235], ["O", 0.6533, 0.2678, 0.2902], ["O", 0.2161, 0.5417, 0.8203], ["O", 0.3876, 0.9574, 0.6861], ["Zn", 0.8868, 0.9496, 0.1467], ["Zn", 0.8946, 0.371, 0.3389], ["O", 0.0599, 0.3818, 0.3478], ["Y", 0.0234, 0.7515, 0.5021], ["Y", 0.6697, 0.5022, 0.0982], ["Y", 0.0911, 0.19, 0.7213], ["O", 0.3639, 0.0092, 0.448], ["O", 0.1245, 0.2665, 0.1222], ["O", 0.5887, 0.6039, 0.447], ["Zn", 0.5769, 0.2475, 0.5911], ["O", 0.9086, 0.8801, 0.7662], ["O", 0.7671, 0.9308, 0.0211], ["Y", 0.6602, 0.5059, 0.789], ["Zn", 0.0171, 0.1397, 0.1831], ["Y", 0.2097, 0.2589, 0.288], ["Zn", 0.3578, 0.4257, 0.4232], ["O", 0.3472, 0.1928, 0.0046], ["O", 0.0016, 0.0302, 0.0565], ["O", 0.7904, 0.192, 0.9479], ["Zn", 0.3948, 0.0937, 0.1302], ["O", 0.1619, 0.104, 0.8649], ["O", 0.6687, 0.8359, 0.2885], ["O", 0.2905, 0.9623, 0.1412], ["O", 0.8281, 0.4501, 0.0076], ["O", 0.9187, 0.1583, 0.5121], ["O", 0.505, 0.3482, 0.4706], ["O", 0.5655, 0.0694, 0.1171], ["Y", 0.4739, 0.6393, 0.5946], ["Y", 0.3518, 0.819, 0.8236], ["Y", 0.5174, 0.7235, 0.321], ["Zn", 0.8581, 0.6233, 0.9748], ["O", 0.5321, 0.5406, 0.2284], ["O", 0.3037, 0.4683, 0.024], ["O", 0.8445, 0.4353, 0.7658], ["O", 0.1159, 0.0886, 0.3128], ["O", 0.0561, 0.6609, 0.6655], ["O", 0.6968, 0.1306, 0.5785], ["O", 0.788, 0.3524, 0.4639], ["Y", 0.7185, 0.8018, 0.7625], ["Y", 0.2541, 0.9301, 0.3247], ["O", 0.3233, 0.733, 0.665], ["Zn", 0.0958, 0.354, 0.4994], ["Y", 0.722, 0.1958, 0.1275], ["Zn", 0.3056, 0.8704, 0.5643], ["Zn", 0.3007, 0.1354, 0.5281], ["Zn", 0.4981, 0.2508, 0.9932], ["Zn", 0.8241, 0.8659, 0.3639], ["Zn", 0.3947, 0.4884, 0.1558], ["O", 0.3511, 0.7743, 0.2594], ["O", 0.9066, 0.1479, 0.7475]]}, "run_times": ["r²SCAN and HSE06 on the channel's crystal in our DFT code (4 atoms): 11 s on 16 vCPUs (Intel Xeon).", "melt, quench and vibrations of the glass with PET-MAD, 6 runs (117 atoms): 1,657 to 2,624 s each on 4 vCPUs (AMD EPYC).", "r²SCAN relaxation of the glass in our DFT code, 6 runs (117 atoms): 136 to 1,255 s each on 16 vCPUs (AMD EPYC, Intel Xeon).", "levels of the glass in our DFT code, once with HSE06 and twice with dielectric-dependent PBE0, 6 runs (117 atoms): 314 to 1,320 s each on 16 vCPUs (AMD EPYC, Intel Xeon).", "melt and quench of the insulator on the channel with PET-MAD, 10 runs (294 atoms): 1,247 to 6,400 s each on 16 vCPUs (AMD EPYC, Intel Xeon).", "r²SCAN relaxation of the stack in our DFT code, 10 runs (384 atoms): 388 to 863 s each on 16 vCPUs (Intel Xeon)."]}